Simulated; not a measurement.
{"film": "Rh", "face": "Rh(111)", "precursor": "Rh(EtCp)(chd)", "co_reactants": ["O2", "CH3OH"], "abbreviations": {"EtCpH": "1-ethylcyclopentadiene, C7H10", "EtCp": "ethylcyclopentadienyl, C7H9", "chd": "1,3-cyclohexadiene, C6H8", "C6H6": "benzene, C6H6"}, "about": "A calculated cycle of thermal atomic layer deposition (ALD), in growth on one face of the film itself, so it says nothing of nucleation on another material. Its values are calculated, and use a measurement only where they say so. The precursor and the process may never have been tried, and volatility wasn't calculated. * marks an adsorbed species, (g) a gas and (s) a solid. Formulas show which atoms are joined, and no multiple bonds.", "caveat": "In rev-vdW-DF2's tests of this slab with Cl, CO and an adatom, a finer k-mesh than the energies' moved an energy of adsorption by up to 0.01 eV (0.6%), a wider cell (where the site was the same) by 0.04 eV (2.1%), and more held layers by 0.06 eV (3.0%), where the percentages are of those energies' mean size. The clean slab has no moment in rev-vdW-DF2, but r²SCAN+rVV10 has a magnetic state that is 3 meV an atom lower, which isn't used.", "series": ["Thermal ALD on Rh(111) with O2 and then CH3OH, in which the metal's precursor changes", "Thermal ALD on Rh(111) from Rh(EtCp)(chd), in which the co-reactant changes", "Thermal ALD from Rh(EtCp)(chd) and O2 and then CH3OH, in which the film or its face changes"], "conditions": "Rh(EtCp)(chd) at 10 Pa for 2 s, then O2 at 100 Pa for 10 s, then CH3OH at 100 Pa for 10 s, each followed by 5 s in vacuum.", "method": {"slab": "The slab was cut from the crystal at rev-vdW-DF2's lattice (a = 3.811 Å), and is 6.6 Å thick, with its lowest 50% of atoms held.", "dft": "Plane-wave PAW DFT in our DFT code. Each adsorbed fragment and each step was calculated alone on a slab about 11 to 14 Å wide. Learned potentials proposed poses and paths, and rev-vdW-DF2 gave the structures and the adsorbates' harmonic vibrations. r²SCAN+rVV10, optB88-vdW and RPBE are single points on those. optB88-vdW is close kin to rev-vdW-DF2, so their agreement shows little. RPBE has no dispersion, and can leave a molecule unbound on those structures, which acts as a false barrier to its landing, so its kinetics means little for bulky precursors.", "network": "The steps were listed by rule: the loss of each ligand, the scissions of small fragments, chosen transfers of H and of ligands, and the ways to volatile products. A step outside that list may be faster. A metal complex or silane that any of our cycles doses is taken only in the pose in which it lands, even where a step makes it on the face. Some have a form that is lower by 0.2 to about 2 eV, so such a step can be far too slow. A larger ligand breaks down only by the one or two routes that a rough search with the learned potential PET-MAD found easiest, and takes H in one order. That choice matters: for one Ru precursor, adding other cycles' carbon fragments cut the growth 7 to 600 times, and the precursor's own deposition thousands of times.", "rates": "Harmonic transition-state theory, on the adsorbates' own modes less a saddle's lowest, with those under 50 cm⁻¹ raised to that, and ideal gases with their full entropy. There's no tunnelling, and equivalent paths count once. Diffusion and a molecule's landing in its adsorbed state are assumed to have no barrier. An atom joins or leaves a solid, with no barrier, as a bare adatom. On a flat face a lone one usually lies well above the solid, so the last ligand may leave more easily at a real step or island. A metal atom can also do so with one of the face's O, as at a kink, and in a further run with one halogen. Either can give etching, which may or may not be real. Where DFT's layers of a compound film's own elements, or of Al or Zn, gather into islands, atoms also pass straight between those and the solids, which can speed etching as well as growth, though a step's values are a lone adatom's. Other atoms first have to leave theirs.", "simulation": "Our own mean-field rate equations, with 15 sites a nm² and nothing fitted to measurements, ran from the clean face for up to 100 cycles. Residues can go on building up for thousands, so even a growth that isn't marked as still changing may later fall, or stop. By-products never return, one with a metal, Si or B but no C or H leaves no faster than its vapour pressure in that functional allows (where it isn't also a reactant, and the calculated solids and 100 Pa of O2 can make it up; RPBE's is often many powers of ten above the others', and can give false etching), and the face keeps its structure. In a cycle, residues stay on top and block the face, and a solid that their chemical potentials favour is only noted. The precursor was also run by itself, on the steps that all its cycles on this face share, and once more with its metal's carbides, nitrides, oxides and phosphides free to grow and one atomic layer of the film within reach. Any carbon of its own can also become graphite, with no barrier, in a third such run, and in no other. In those three its own O, and its N except on a nitride, are crowded as its other fragments are. No other solid has a surface of its own, so the model can miss the growth of an oxide that ends a real window. The cycles ended sooner only where they repeated exactly, or were very slow to integrate. Any others are marked as still changing if their deposit varied by over 5% plus 0.005 atoms a nm² in the last 30, unless they swing. A swing's mean can depend on the time steps. Bare foreign adatoms that are under 1e-20 a site name no solid, unless the face also holds islands of them, or bare carbon chains.", "crowding": "A fragment's binding weakens as in DFT's layers of it, or of one with the same two or more atoms other than H, and steeply beyond the densest, which a small cell can make too sharp for a large ligand. Any other, and NH3, is raised by the layer's spreading pressure times its van der Waals footprint, and if it's volatile by at most its binding. Any attraction in DFT's layers is left out, unless single atoms gather into islands. A gas with a calculated vapour pressure counts as volatile above 1e-4 Pa, a sharp switch that can itself start or stop the growth. Only this cycle's own layers lend their curves, so another cycle on this face may crowd the same fragment differently. A molecule that may lie on top of the layer takes almost no room, so one that evaporates slowly can pile up past a layer. A metal complex's saddle is raised as its reactants are, and any other by the mean of its two sides. There are no hydrogen bonds between unlike species, so NH3 and H2O are hindered too much. In 5678 of our rev-vdW-DF2 calculations of a fragment or a saddle in a layer of another, made after this rule was chosen, the mean rise was 0.52 eV, and 0.80 eV by this rule, whose mean error was 0.50 eV (77% of the rises' mean size). 40% of those layers were of O, CO, Cl or F, and 75% on pure metals. A full layer can jam, since a step's products need their whole size in it, which can give a false lack of growth. Growth can be very sensitive to those sizes: making one residue 7% smaller cut one cycle's a hundredfold, and giving fragments that differ only in H their own sizes, in place of one, moved some onsets by over 200 K, in several functionals alike. The model also assumes that H crowds only H, that bare metal atoms crowd only each other, that a co-reactant's own O, N, halogen, Si, B, Al or Zn species crowd only each other (but for O beside a halide or oxide precursor), and that all the rest crowd each other. In DFT's layers those groups do crowd each other. The assumption stands in for a real layer's defects and for reactions on top of it, so the groups' amounts can add up to more than a real face holds. One further run has a single group. Where a layer was calculated in two cells, and its lone fragment binds more strongly in the wider one than in the narrower, that gain is left out, as is any smaller repulsion."}, "checks_against_measurements": ["This model missed our pass mark against published processes (70% of each outcome right, and temperatures within 50 K, better than guessing their median and 75% in order). So did an earlier version, whose cases guided its changes. It ran at its own doses, on flat faces, and is fitted to no case, but wasn't built blind to any. Growth counted, self-limited or not, at any temperature that the paper tried, unless one foreign solid stayed favoured. The figures are rev-vdW-DF2's. Its new cases are too few for a pass. Of 6 processes that grew the metal, it grew it in 3, but all of those are just old cases with one more dose. In 6 that grew an oxide or a nitride, it grew no metal, but nothing else either. For 7 precursors, its temperatures of decomposition were a mean 219 K from the published ones (42% of the absolute temperature; +162 K with its sign), or 120 K (23%; +40 K) if their carbon can become graphite, against 85 K for guessing their median. Many of the published ones are only upper bounds, and one is disputed. On the old cases, which are no test of the changes, it grew the metal in 19 of the 24 that did (RPBE in 4, and rev-vdW-DF2 in 2 if every adsorbate crowds every other), and wrongly in 3 of the 11 that didn't. It was off by 78 K (16%; +58 K) in 18 lowest reported temperatures of growth, against 47 K for guessing, and by 267 K (50%; +255 K) in 8 of decomposition, or 126 K (24%; +37 K) with graphite, against 86 K. Temperatures outside 50 to 650 °C count as those ends, and without graphite 9 of the 15 precursors didn't decompose below 650 °C. Most of the processes that grew the metal burn the ligands of Ru, Rh or Ir, and none confirms the model's growth from a chloride, or of a silicide or an aluminide.", "Against the tabulated enthalpies of 26 whole reactions of 12 precursors (halides, carbonyls and RuO₄), for each molecule of precursor, the mean absolute error was 1.57 eV (47% of the mean size) in rev-vdW-DF2, 1.59 (47%) in r²SCAN+rVV10, 1.94 (57%) in optB88-vdW and 1.76 (52%) in RPBE. Every one was too far uphill in every method, so the methods' spread doesn't show this error. VASP repeated three of them in all but RPBE, and was a further 0.05 to 0.36 eV uphill (2% to 13% of the error). In rev-vdW-DF2, 93 differences between them of over 0.3 eV (5.1 on average) were 15% off, and 95% had the right sign. So rev-vdW-DF2 missed our pass mark (0.5 eV and 15%). For 3 that burn two precursors' ligands, the mean absolute error was 5.53 eV (8.9% of the mean size) in rev-vdW-DF2, 4.46 (7.1%) in r²SCAN+rVV10, 5.67 (9.1%) in optB88-vdW and 4.88 (7.8%) in RPBE. So rev-vdW-DF2 missed our pass mark (the same).", "Against 15 barriers of small molecules on Ru, Rh, Ir and NiAl, derived from measurements (three are those of functionals that match molecular beams, one of them RPBE), the mean absolute error was 0.41 eV (46% of the mean size) in rev-vdW-DF2, 0.50 (55%) in r²SCAN+rVV10, 0.35 (39%) in optB88-vdW and 0.16 (18%) in RPBE. On average rev-vdW-DF2 put the 7 from the gas 0.56 eV (77%) too low, the 5 splittings on the surface 0.29 eV (31%) too low and the 3 recombinations 0.28 eV (22%) too high. In rev-vdW-DF2, 29 differences between them of over 0.2 eV (0.87 on average) were 58% off, and 86% had the right sign. So rev-vdW-DF2 missed our pass mark (0.2 eV and 25%, with differences under 50% off and 85% right in sign). RPBE met it. Trends between faces are barely tested. No measured case had a halogen, a precursor or a large ligand, or was on Mo or a silicide.", "Against 9 binding energies of H, O and small molecules on Ru, Rh and Ir, derived from measurements, the mean absolute error was 0.33 eV (29% of the mean size) in rev-vdW-DF2, 0.49 (43%) in r²SCAN+rVV10, 0.33 (29%) in optB88-vdW and 0.29 (25%) in RPBE. In rev-vdW-DF2, all of them were too strong. RPBE's error is mostly that of NH₃ and two alkanes, which it binds too weakly or not at all. In rev-vdW-DF2, 7 differences between them of over 0.2 eV (0.61 on average) were 25% off, and 100% had the right sign. So rev-vdW-DF2 missed our pass mark (0.2 eV and 25%, with differences under 50% off and 85% right in sign). Trends between faces are barely tested. No measured case had a halogen, a precursor or a large ligand, or was on Mo or a compound."], "this_network": {"fragments": 123, "steps": {"with a saddle": 210, "with an estimated top": 5, "left out for want of a value": 1}, "layers": 12, "left_out": ["CH2* + O* → CH* + OH*"]}, "how_steps_are_given": "Each functional's list is the reaction energy and the barrier (electronic, in eV), and log10 of the rate constant per second at 200, 300 and 400 °C. All are for the bare face, and count from reactants that lie apart, so crowding changes them. A rate is the constant times each reactant's coverage, and a landing's is for one site at its dose's pressure. The bonds and the prefactor are rev-vdW-DF2's, and the prefactor goes with the electronic barrier at 300 °C. The lists of fastest steps rank only scissions, chosen transfers and desorption, and not additions or most other reverse steps, which may be faster.", "cycle": {"simulation": "rev-vdW-DF2's at 275 °C", "outcome": "self-limited growth", "its last cycle's balance for each Rh atom, to two figures, without traces but with side reactions, which an endless supply of gas can make huge": "Rh(EtCp)(chd)(g) + 14 CH3OH(g) + 11 O2(g) → Rh(s) + 0.94 C6H6(g) + 11 CO2(g) + 11 CO(g) + 30 H2(g) + 3.7 H2O(g)", "route": "One closed route along that cycle's net flows, for one unit of Rh. Others run beside it, so its net reaction needn't be the balance. On balance this route takes up no CH3OH.", "net": {"reaction": "Rh(EtCp)(chd)(g) + 13 O2(g) → Rh(s) + 13 CO2(g) + 17/2 H2(g)", "electronic energy, and free energy at 200, 300 and 400 °C with each gas at 1 bar, in eV": {"rev-vdW-DF2": [-50.99, -56.24, -57.08, -57.96], "r²SCAN+rVV10": [-49.76, -55.01, -55.86, -56.74], "optB88-vdW": [-51.39, -56.64, -57.49, -58.37], "RPBE": [-50.59, -55.84, -56.68, -57.56]}, "agreement": "The functionals agree on the sign at 300 °C, where they differ by up to 1.63 eV, or 3% of its mean size.", "by_other_methods": {"about": "Enthalpy at 298 K, partly from measurement. The gases and the solid's free atoms are in each method, in Gaussians, with rev-vdW-DF2's vibrations. The atoms condense by their elements' measured enthalpies of sublimation (CRC Handbook, 2000), and a compound forms from its elements in rev-vdW-DF2. It has no spin–orbit coupling, whose lowering of a heavy atom would put deposition further downhill. No rate or simulation uses it. Against the tabulated enthalpies of 12 reductions of gaseous halides and oxides by H₂, the mean absolute error was 0.46 eV (20% of the mean size) in ωB97M-V, 0.55 (23%) in ωB97M(2) and 0.35 (15%) in CCSD(T). So ωB97M-V missed our pass mark (0.5 eV and 15%). On the 26 reactions by which the slabs' methods were checked, the mean absolute error was 0.72 eV (21% of the mean size) in ωB97M-V, 0.85 (25%) in ωB97M(2) and 0.32 (9.4%) in CCSD(T). On the 3 that burn ligands, the mean absolute error was 1.68 eV (2.7% of the mean size) in ωB97M-V, 1.68 (2.7%) in ωB97M(2) and 0.32 (2.1%) in CCSD(T) (on the 1 that gave a value). No scored case had Rh or Ir.", "enthalpy_at_25_°C_eV": {"CCSD(T)": -54.4, "ωB97M-V": -53.82, "ωB97M(2)": -53.63}}}, "doses": [{"dose": "Rh(EtCp)(chd)", "sum": "Rh(EtCp)(chd)(g) → Rh(s) + 2/3 CCHCHC(C)CHC* + CCHCHCHCCHC* + 1/3 CCHCHC* + 31/6 H2(g)", "steps": [{"step": "Rh(EtCp)(chd)(g) → Rh(EtCp)(chd)*", "rev-vdW-DF2": [-1.5, 0.0, 3.7, 3.6, 3.6], "r²SCAN+rVV10": [-1.91, 0.0, 3.7, 3.6, 3.6], "optB88-vdW": [-1.52, 0.0, 3.7, 3.6, 3.6], "RPBE": [0.54, 0.54, -6.9, -5.8, -5.0]}, {"step": "Rh(EtCp)(chd)* → Rh(cyclo[C(CHCH3)CHCHCHCH])(chd)* + H*", "rev-vdW-DF2": [-2.14, 0.36, 10.4, 10.8, 11.2], "r²SCAN+rVV10": [-2.43, 0.32, 10.8, 11.2, 11.5], "optB88-vdW": [-2.07, 0.45, 9.4, 10.1, 10.5], "RPBE": [-0.86, 0.55, 8.3, 9.1, 9.7], "bonds_at_the_saddle": "C–H 1.43 Å", "log10_prefactor": 14.0}, {"step": "Rh(cyclo[C(CHCH3)CHCHCHCH])(chd)* → Rh(chd)* + cyclo[C(CHCH3)CHCHCHCH]*", "rev-vdW-DF2": [-0.38, 6.9, 8.1, 8.9], "r²SCAN+rVV10": [-0.34, 0.6, 6.9, 8.1, 8.9], "optB88-vdW": [-0.37, 0.62, 6.8, 8.0, 8.8], "RPBE": [-1.04, 0.57, 7.3, 8.4, 9.1], "bonds_at_the_saddle": "Rh–C 3.06 Å", "log10_prefactor": 13.4}, {"step": "Rh(chd)* → Rh(cyclo[CH2CHCHCHCHCH])* + H*", "rev-vdW-DF2": [-0.45, 0.58, 6.8, 7.7, 8.3], "r²SCAN+rVV10": [-0.64, 0.51, 7.5, 8.3, 8.8], "optB88-vdW": [-0.33, 0.63, 6.2, 7.2, 7.9], "RPBE": [0.3, 1.04, 1.8, 3.5, 4.8], "bonds_at_the_saddle": "C–H 1.18 Å", "log10_prefactor": 12.7}, {"step": "Rh(cyclo[CH2CHCHCHCHCH])* → Rh* + cyclo[CH2CHCHCHCHCH]*", "note": "Its top is the highest of several saddles.", "rev-vdW-DF2": [-0.04, 0.8, 4.4, 5.8, 6.9], "r²SCAN+rVV10": [-0.05, 0.88, 3.5, 5.1, 6.2], "optB88-vdW": [-0.01, 0.79, 4.4, 5.9, 6.9], "RPBE": [0.1, 0.73, 5.1, 6.4, 7.3], "bonds_at_the_saddle": "Rh–C 2.10 Å", "log10_prefactor": 12.8}, {"step": "cyclo[C(CHCH3)CHCHCHCH]* → cyclo[C(CHCH2)CHCHCHCH]* + H*", "rev-vdW-DF2": [-0.15, 0.6, 7.4, 8.3, 9.0], "r²SCAN+rVV10": [-0.24, 0.57, 7.7, 8.6, 9.2], "optB88-vdW": [-0.04, 0.71, 6.2, 7.4, 8.2], "RPBE": [0.04, 0.75, 5.9, 7.1, 7.9], "bonds_at_the_saddle": "C–H 1.34 Å", "log10_prefactor": 13.6}, {"step": "cyclo[C(CHCH2)CHCHCHCH]* → cyclo[C(CHCH)CHCHCHCH]* + H*", "rev-vdW-DF2": [0.0, 0.54, 8.7, 9.5, 10.0], "r²SCAN+rVV10": [-0.07, 0.51, 9.0, 9.7, 10.2], "optB88-vdW": [0.11, 0.64, 7.6, 8.5, 9.2], "RPBE": [0.12, 0.66, 7.4, 8.4, 9.1], "bonds_at_the_saddle": "C–H 1.61 Å", "log10_prefactor": 14.2}, {"step": "cyclo[C(CHCH)CHCHCHCH]* → cyclo[C(CHC)CHCHCHCH]* + H*", "rev-vdW-DF2": [0.0, 0.55, 8.5, 9.3, 9.9], "r²SCAN+rVV10": [-0.05, 0.56, 8.4, 9.3, 9.9], "optB88-vdW": [0.05, 0.62, 7.8, 8.8, 9.4], "RPBE": [0.02, 0.59, 8.0, 9.0, 9.6], "bonds_at_the_saddle": "C–H 1.59 Å", "log10_prefactor": 14.2}, {"step": "cyclo[C(CHC)CHCHCHCH]* → CHCHCHCHCCHC*", "rev-vdW-DF2": [0.27, 1.13, 1.5, 3.5, 4.9], "r²SCAN+rVV10": [0.23, 1.18, 0.9, 3.1, 4.5], "optB88-vdW": [0.34, 1.2, 0.8, 2.9, 4.4], "RPBE": [0.34, 1.2, 0.7, 2.9, 4.4], "bonds_at_the_saddle": "C–C 1.96 Å", "log10_prefactor": 13.5}, {"step": "cyclo[CH2CHCHCHCHCH]* → C6H6* + H*", "rev-vdW-DF2": [-0.6, 0.34, 10.4, 10.8, 11.2], "r²SCAN+rVV10": [-0.66, 0.33, 10.4, 10.9, 11.2], "optB88-vdW": [-0.53, 0.43, 9.5, 10.1, 10.5], "RPBE": [-0.47, 0.44, 9.3, 10.0, 10.4], "bonds_at_the_saddle": "C–H 1.51 Å", "log10_prefactor": 13.8}, {"step": "C6H6* → cyclo[CCHCHCHCHCH]* + H*", "rev-vdW-DF2": [0.63, 1.13, 3.0, 4.9, 6.2], "r²SCAN+rVV10": [0.56, 1.11, 3.2, 5.1, 6.4], "optB88-vdW": [0.72, 1.22, 2.1, 4.1, 5.5], "RPBE": [0.7, 1.21, 2.2, 4.2, 5.6], "bonds_at_the_saddle": "C–H 1.72 Å", "log10_prefactor": 14.8}, {"step": "CHCHCHCHCCHC* → CCHCHCHCCHC* + H*", "rev-vdW-DF2": [-0.17, 0.43, 9.6, 10.3, 10.7], "r²SCAN+rVV10": [-0.29, 0.35, 10.4, 10.9, 11.3], "optB88-vdW": [-0.1, 0.51, 8.8, 9.6, 10.2], "RPBE": [-0.12, 0.49, 9.0, 9.7, 10.3], "bonds_at_the_saddle": "C–H 1.55 Å", "log10_prefactor": 14.0}, {"step": "cyclo[CCHCHCHCHCH]* → cyclo[CCCHCHCHCH]* + H*", "rev-vdW-DF2": [0.38, 1.03, 4.0, 5.8, 7.1], "r²SCAN+rVV10": [0.47, 1.14, 2.8, 4.8, 6.2], "optB88-vdW": [0.28, 0.94, 5.0, 6.6, 7.8], "RPBE": [-0.12, 0.56, 9.0, 9.9, 10.6], "bonds_at_the_saddle": "C–H 1.47 Å", "log10_prefactor": 14.8}, {"step": "cyclo[CCCHCHCHCH]* → CCHCHCHCHC*", "rev-vdW-DF2": [-0.56, 0.77, 5.6, 6.9, 7.9], "r²SCAN+rVV10": [-0.77, 0.78, 5.4, 6.8, 7.8], "optB88-vdW": [-0.36, 0.84, 4.8, 6.3, 7.3], "RPBE": [-0.05, 0.8, 5.2, 6.6, 7.6], "bonds_at_the_saddle": "C–C 1.95 Å", "log10_prefactor": 13.7}, {"step": "CCHCHCHCHC* → CCHCHCCHC* + H*", "rev-vdW-DF2": [0.15, 0.88, 6.1, 7.5, 8.4], "r²SCAN+rVV10": [0.08, 0.96, 5.3, 6.8, 7.8], "optB88-vdW": [0.28, 0.93, 5.6, 7.1, 8.1], "RPBE": [0.29, 0.82, 6.7, 8.0, 8.9], "bonds_at_the_saddle": "C–H 1.54 Å", "log10_prefactor": 15.2}, {"step": "CCHCHCCHC* → CHCCHCHC* + C*", "times": "1/3", "rev-vdW-DF2": [0.24, 1.34, -0.4, 2.0, 3.8], "r²SCAN+rVV10": [0.23, 1.43, -1.3, 1.3, 3.1], "optB88-vdW": [0.16, 1.23, 0.8, 3.0, 4.6], "RPBE": [0.08, 1.16, 1.5, 3.6, 5.1], "bonds_at_the_saddle": "C–C 2.15 Å", "log10_prefactor": 13.8}, {"step": "CHCCHCHC* → CCHCHC* + CH*", "times": "1/3", "rev-vdW-DF2": [-0.42, 0.83, 4.2, 5.6, 6.7], "r²SCAN+rVV10": [0.8, 4.5, 5.9, 6.9], "optB88-vdW": [-0.27, 0.89, 3.6, 5.1, 6.3], "RPBE": [-0.22, 0.88, 3.6, 5.2, 6.3], "bonds_at_the_saddle": "C–C 2.35 Å", "log10_prefactor": 13.0}, {"step": "CH* → C* + H*", "times": "1/3", "rev-vdW-DF2": [0.28, 1.03, 3.5, 5.2, 6.4], "r²SCAN+rVV10": [0.17, 0.98, 3.9, 5.6, 6.8], "optB88-vdW": [0.35, 1.09, 2.8, 4.6, 5.9], "RPBE": [0.37, 1.1, 2.7, 4.5, 5.9], "bonds_at_the_saddle": "C–H 1.61 Å", "log10_prefactor": 14.2}, {"step": "CCHCHCCHC* + C* → CCHCHC(C)CHC*", "times": "2/3", "rev-vdW-DF2": [-0.17, 1.01, 2.2, 4.1, 5.4], "r²SCAN+rVV10": [0.02, 1.21, 0.1, 2.4, 4.0], "optB88-vdW": [-0.27, 0.92, 3.2, 4.9, 6.2], "RPBE": [-0.36, 0.86, 3.8, 5.4, 6.6], "bonds_at_the_saddle": "C–C 2.33 Å", "log10_prefactor": 13.0}, {"step": "2 H* → H2*, with no saddle by assumption", "times": "31/6", "note": "Many starts of H2* fell apart as they relaxed on the learned potential PET-MAD, so the simulation lets it split and rejoin with no saddle, beside any path that has one. DFT didn't test that.", "reaction_energy_eV": {"rev-vdW-DF2": 0.57, "r²SCAN+rVV10": 0.62, "optB88-vdW": 0.53, "RPBE": 0.53}}, {"step": "H2* → H2(g)", "times": "31/6", "rev-vdW-DF2": [0.47, 0.47, 9.4, 10.2, 10.7], "r²SCAN+rVV10": [0.65, 0.65, 7.4, 8.6, 9.3], "optB88-vdW": [0.39, 0.39, 10.3, 10.9, 11.3], "RPBE": [0.22, 0.22, 12.0, 12.3, 12.6], "log10_prefactor": 14.3}, {"step": "Rh* → Rh(s)", "reaction_energy_eV": {"rev-vdW-DF2": -1.55, "r²SCAN+rVV10": -1.62, "optB88-vdW": -1.47, "RPBE": -1.36}}]}, {"dose": "O2", "sum": "2/3 CCHCHC(C)CHC* + CCHCHCHCCHC* + 1/3 CCHCHC* + 13 O2(g) → 13 CO2(g) + 10/3 H2(g)", "steps": [{"step": "CCHCHC(C)CHC* → CCHCHCCHC* + C*", "times": "2/3", "rev-vdW-DF2": [0.17, 1.19, 0.7, 2.9, 4.4], "r²SCAN+rVV10": [-0.02, 1.19, 0.7, 2.8, 4.4], "optB88-vdW": [0.27, 1.19, 0.7, 2.9, 4.4], "RPBE": [0.36, 1.22, 0.4, 2.6, 4.1], "bonds_at_the_saddle": "C–C 2.33 Å", "log10_prefactor": 13.3}, {"step": "O2(g) → O2*", "times": "13", "rev-vdW-DF2": [-1.7, 0.0, 5.2, 5.1, 5.1], "r²SCAN+rVV10": [-1.71, 0.0, 5.2, 5.1, 5.1], "optB88-vdW": [-1.73, 0.0, 5.2, 5.1, 5.1], "RPBE": [-0.92, 0.0, 5.2, 5.1, 5.1]}, {"step": "O2* → 2 O*", "times": "13", "rev-vdW-DF2": [-2.72, 0.09, 12.3, 12.4, 12.5], "r²SCAN+rVV10": [-2.93, 0.15, 11.6, 11.9, 12.0], "optB88-vdW": [-2.72, 0.08, 12.4, 12.5, 12.6], "RPBE": [-2.58, 0.11, 12.0, 12.2, 12.3], "bonds_at_the_saddle": "O–O 1.65 Å", "log10_prefactor": 13.2}, {"step": "CCHCHCHCCHC* + O* → CCHCCHCHCHCO*", "rev-vdW-DF2": [0.11, 1.67, -4.5, -1.4, 0.7], "r²SCAN+rVV10": [0.18, 1.84, -6.3, -2.9, -0.5], "optB88-vdW": [0.1, 1.68, -4.6, -1.5, 0.7], "RPBE": [0.03, 1.68, -4.6, -1.5, 0.7], "bonds_at_the_saddle": "C–O 1.91 Å", "log10_prefactor": 13.3}, {"step": "CCHCCHCHCHCO* → CHCHCHCCHC* + CO*", "rev-vdW-DF2": [-0.47, 0.75, 6.4, 7.8, 8.7], "r²SCAN+rVV10": [-0.46, 0.83, 5.6, 7.0, 8.1], "optB88-vdW": [-0.41, 0.74, 6.6, 7.9, 8.8], "RPBE": [-0.6, 0.54, 8.6, 9.6, 10.2], "bonds_at_the_saddle": "C–C 1.81 Å", "log10_prefactor": 14.3}, {"step": "CHCHCHCCHC* → CCHCHCCHC* + H*", "rev-vdW-DF2": [-0.27, 0.34, 10.7, 11.1, 11.5], "r²SCAN+rVV10": [-0.34, 0.31, 10.9, 11.4, 11.7], "optB88-vdW": [-0.22, 0.39, 10.1, 10.6, 11.0], "RPBE": [-0.24, 0.37, 10.3, 10.8, 11.2], "bonds_at_the_saddle": "C–H 1.56 Å", "log10_prefactor": 14.1}, {"step": "CCHCHCCHC* + O* → CCHCHC(O)CHC*", "times": "5/3", "rev-vdW-DF2": [0.36, 1.25, 0.0, 2.3, 4.0], "r²SCAN+rVV10": [0.38, 1.45, -2.2, 0.5, 2.4], "optB88-vdW": [0.33, 1.14, 1.1, 3.2, 4.8], "RPBE": [0.3, 1.11, 1.4, 3.5, 4.9], "bonds_at_the_saddle": "C–O 2.02 Å", "log10_prefactor": 13.2}, {"step": "CCHCHC(O)CHC* → CCHCO* + CHCHC*", "times": "5/3", "rev-vdW-DF2": [0.11, 0.86, 4.7, 6.3, 7.4], "r²SCAN+rVV10": [0.06, 0.98, 3.4, 5.2, 6.5], "optB88-vdW": [0.14, 0.84, 5.0, 6.5, 7.6], "RPBE": [0.04, 0.66, 6.9, 8.1, 8.9], "bonds_at_the_saddle": "C–C 1.93 Å", "log10_prefactor": 13.9}, {"step": "CCHCHC* + O* → CCHCHCO*", "times": "1/3", "rev-vdW-DF2": [0.0, 1.73, -4.7, -1.5, 0.8], "r²SCAN+rVV10": [0.07, 1.94, -6.9, -3.3, -0.8], "optB88-vdW": [-0.02, 1.65, -3.8, -0.8, 1.4], "RPBE": [-0.1, 1.61, -3.4, -0.4, 1.7], "bonds_at_the_saddle": "C–O 1.89 Å", "log10_prefactor": 13.8}, {"step": "CCHCHCO* → CHCHC* + CO*", "times": "1/3", "rev-vdW-DF2": [-0.43, 0.87, 4.9, 6.5, 7.6], "r²SCAN+rVV10": [-0.47, 0.92, 4.3, 6.0, 7.2], "optB88-vdW": [-0.42, 0.87, 4.9, 6.5, 7.6], "RPBE": [-0.56, 0.68, 6.9, 8.1, 9.0], "bonds_at_the_saddle": "C–C 1.80 Å", "log10_prefactor": 14.1}, {"step": "CCHCO* → CHC* + CO*", "times": "5/3", "rev-vdW-DF2": [0.63, 8.0, 9.1, 9.9], "r²SCAN+rVV10": [-0.65, 0.71, 7.1, 8.4, 9.3], "optB88-vdW": [-0.57, 0.55, 8.8, 9.8, 10.5], "RPBE": [-0.71, 0.41, 10.3, 11.0, 11.6], "bonds_at_the_saddle": "C–C 2.02 Å", "log10_prefactor": 14.7}, {"step": "CHCHC* → CCHC* + H*", "times": "2", "rev-vdW-DF2": [0.23, 0.75, 6.4, 7.6, 8.4], "r²SCAN+rVV10": [0.19, 0.75, 6.4, 7.6, 8.4], "optB88-vdW": [0.32, 0.84, 5.5, 6.8, 7.8], "RPBE": [0.29, 0.81, 5.8, 7.1, 8.0], "bonds_at_the_saddle": "C–H 1.63 Å", "log10_prefactor": 14.2}, {"step": "CCHC* → CHC* + C*", "times": "2", "rev-vdW-DF2": [-0.02, 1.13, 2.1, 4.2, 5.6], "r²SCAN+rVV10": [-0.18, 1.13, 2.2, 4.2, 5.6], "optB88-vdW": [0.04, 1.13, 2.2, 4.2, 5.6], "RPBE": [0.07, 1.18, 1.6, 3.7, 5.2], "bonds_at_the_saddle": "C–C 2.15 Å", "log10_prefactor": 14.1}, {"step": "CHC* → CH* + C*", "times": "11/3", "rev-vdW-DF2": [-0.45, 0.87, 3.6, 5.2, 6.3], "r²SCAN+rVV10": [-0.57, 0.85, 3.9, 5.4, 6.5], "optB88-vdW": [-0.45, 0.86, 3.7, 5.2, 6.3], "RPBE": [-0.42, 0.87, 3.6, 5.1, 6.3], "bonds_at_the_saddle": "C–C 2.29 Å", "log10_prefactor": 12.8}, {"step": "CH* + O* → HCO*", "times": "11/3", "rev-vdW-DF2": [0.4, 1.68, -4.6, -1.5, 0.7], "r²SCAN+rVV10": [0.52, 1.84, -6.3, -2.9, -0.4], "optB88-vdW": [0.36, 1.69, -4.6, -1.5, 0.7], "RPBE": [0.28, 1.66, -4.4, -1.3, 0.9], "bonds_at_the_saddle": "C–O 1.81 Å", "log10_prefactor": 13.3}, {"step": "HCO* → CO* + H*", "times": "11/3", "rev-vdW-DF2": [-1.08, 0.34, 10.3, 10.8, 11.2], "r²SCAN+rVV10": [-1.15, 0.31, 10.7, 11.2, 11.5], "optB88-vdW": [-1.01, 0.39, 9.8, 10.4, 10.9], "RPBE": [-1.15, 0.35, 10.2, 10.8, 11.2], "bonds_at_the_saddle": "C–H 1.19 Å", "log10_prefactor": 13.9}, {"step": "C* + O* → CO*", "times": "19/3", "rev-vdW-DF2": [-0.96, 1.84, -6.1, -2.7, -0.3], "r²SCAN+rVV10": [-0.79, 2.03, -8.2, -4.4, -1.8], "optB88-vdW": [-1.0, 1.84, -6.1, -2.7, -0.3], "RPBE": [-1.24, 1.8, -5.7, -2.4, 0.0], "bonds_at_the_saddle": "C–O 1.86 Å", "log10_prefactor": 13.5}, {"step": "CO* + O* → CO2*", "times": "13", "rev-vdW-DF2": [0.95, 1.43, -2.1, 0.6, 2.5], "r²SCAN+rVV10": [1.12, 1.54, -3.2, -0.3, 1.7], "optB88-vdW": [0.86, 1.39, -1.6, 1.0, 2.9], "RPBE": [0.38, 1.36, -1.2, 1.3, 3.1], "bonds_at_the_saddle": "O–C 1.78 Å", "log10_prefactor": 13.2}, {"step": "CO2* → CO2(g)", "times": "13", "rev-vdW-DF2": [0.17, 0.17, 12.3, 12.4, 12.5], "r²SCAN+rVV10": [0.27, 0.27, 11.3, 11.6, 11.8], "optB88-vdW": [0.23, 0.23, 11.7, 11.9, 12.1], "RPBE": [-0.11, 0.0, 13.0, 13.1, 13.1], "log10_prefactor": 14.0}, {"step": "2 H* → H2*, with no saddle by assumption", "times": "10/3", "values": "as above"}, {"step": "H2* → H2(g)", "times": "10/3", "values": "as above"}]}]}, "competing_reactions": {"fastest_steps_of_each_reactant_and_ligand": {"Rh(EtCp)(chd)*": [{"step": "Rh(EtCp)(chd)* → Rh(cyclo[C(CHCH3)CHCHCHCH])(chd)* + H*", "values": "as above"}, {"step": "Rh(EtCp)(chd)* → Rh(chd)* + (EtCp)*", "note": "Its top isn't a converged saddle, but is held where a learned potential's was.", "rev-vdW-DF2": [-2.06, 0.37, 9.2, 9.7, 10.2], "r²SCAN+rVV10": [-2.21, 0.36, 9.2, 9.8, 10.2], "optB88-vdW": [-2.06, 0.36, 9.2, 9.8, 10.2], "RPBE": [-1.63, 0.64, 6.2, 7.3, 8.1], "log10_prefactor": 13.0}, {"step": "Rh(EtCp)(chd)* → Rh(cyclo[CH2CHCHCHCHCH])(EtCp)* + H*", "rev-vdW-DF2": [-2.26, 0.77, 6.1, 7.3, 8.2], "r²SCAN+rVV10": [-2.59, 0.81, 5.6, 6.9, 7.8], "optB88-vdW": [-2.11, 0.76, 6.1, 7.3, 8.2], "RPBE": [-0.92, 7.7, 8.7, 9.3], "bonds_at_the_saddle": "C–H 1.48 Å", "log10_prefactor": 14.0}, {"step": "Rh(EtCp)(chd)* → Rh(EtCp)(chd)(g)", "rev-vdW-DF2": [1.5, 1.5, 1.8, 4.5, 6.4], "r²SCAN+rVV10": [1.91, 1.91, -2.6, 0.9, 3.3], "optB88-vdW": [1.52, 1.52, 1.6, 4.4, 6.3], "RPBE": [-0.54, 0.0, 13.0, 13.1, 13.1], "log10_prefactor": 17.7}], "O2*": [{"step": "O2* → 2 O*", "values": "as above"}, {"step": "O2* → O2(g)", "rev-vdW-DF2": [1.7, 1.7, -1.0, 2.1, 4.2], "r²SCAN+rVV10": [1.71, 1.71, -1.1, 2.0, 4.1], "optB88-vdW": [1.73, 1.73, -1.3, 1.8, 3.9], "RPBE": [0.92, 0.92, 7.3, 8.9, 10.0], "log10_prefactor": 17.0}], "CH3OH*": [{"step": "CH3OH* → CH3OH(g)", "rev-vdW-DF2": [0.66, 0.66, 9.6, 10.7, 11.4], "r²SCAN+rVV10": [0.82, 0.82, 7.9, 9.2, 10.1], "optB88-vdW": [0.7, 0.7, 9.2, 10.3, 11.1], "RPBE": [0.03, 0.03, 13.0, 13.1, 13.1], "log10_prefactor": 16.5}, {"step": "CH3OH* → CH2OH* + H*", "rev-vdW-DF2": [-0.13, 0.68, 6.4, 7.4, 8.1], "r²SCAN+rVV10": [-0.22, 0.65, 6.8, 7.7, 8.4], "optB88-vdW": [-0.04, 0.79, 5.2, 6.4, 7.3], "RPBE": [0.12, 0.89, 4.1, 5.5, 6.5], "bonds_at_the_saddle": "C–H 1.47 Å", "log10_prefactor": 13.4}, {"step": "CH3OH* → CH3O* + H*", "rev-vdW-DF2": [-0.2, 0.81, 6.1, 7.2, 8.0], "r²SCAN+rVV10": [-0.3, 0.86, 5.6, 6.8, 7.7], "optB88-vdW": [-0.15, 0.85, 5.7, 6.9, 7.8], "RPBE": [0.04, 0.93, 4.8, 6.1, 7.1], "bonds_at_the_saddle": "O–H 1.56 Å", "log10_prefactor": 14.3}], "(EtCp)*": [{"step": "(EtCp)* → cyclo[C(CHCH3)CHCHCHCH]* + H*", "rev-vdW-DF2": [-0.46, 0.34, 10.3, 10.8, 11.2], "r²SCAN+rVV10": [-0.56, 0.31, 10.7, 11.1, 11.4], "optB88-vdW": [-0.39, 0.43, 9.4, 10.1, 10.5], "RPBE": [-0.27, 0.48, 8.9, 9.7, 10.2], "bonds_at_the_saddle": "C–H 1.42 Å", "log10_prefactor": 13.8}, {"step": "(EtCp)* + O* → cyclo[C(CHCH3)CHCHCHCH]* + OH*", "rev-vdW-DF2": [-0.17, 1.08, 2.7, 4.5, 5.8], "r²SCAN+rVV10": [-0.27, 1.16, 1.8, 3.8, 5.2], "optB88-vdW": [-0.14, 1.08, 2.7, 4.5, 5.8], "RPBE": [0.03, 1.02, 3.3, 5.0, 6.2], "bonds_at_the_saddle": "C–H 1.44 Å, H–O 1.14 Å", "log10_prefactor": 14.0}], "chd*": [{"step": "chd* → cyclo[CH2CHCHCHCHCH]* + H*", "rev-vdW-DF2": [-0.62, 0.29, 10.2, 10.7, 11.1], "r²SCAN+rVV10": [-0.73, 0.28, 10.3, 10.8, 11.1], "optB88-vdW": [-0.52, 0.32, 9.9, 10.4, 10.8], "RPBE": [-0.45, 0.31, 10.0, 10.5, 10.9], "bonds_at_the_saddle": "C–H 1.14 Å", "log10_prefactor": 13.3}, {"step": "chd* → chd(g)", "rev-vdW-DF2": [2.4, 2.4, -7.2, -2.7, 0.4], "r²SCAN+rVV10": [2.81, 2.81, -11.5, -6.3, -2.7], "optB88-vdW": [2.3, 2.3, -6.1, -1.9, 1.1], "RPBE": [0.7, 0.7, 11.0, 12.2, 13.1], "log10_prefactor": 18.4}]}, "the_precursor_alone": {"about": "One dose and purge of the precursor on the clean face at 400 °C, in rev-vdW-DF2's simulation.", "gases_given_off_less_taken_up_per_nm2": {"H2(g)": 8.4, "Rh(EtCp)(chd)(g)": -1.6, "C6H6(g)": 0.23, "chd(g)": 0.022}, "left_on_each_nm2": {"CCHCHC(C)CHC*": 2.4, "CCHCHC*": 0.47}, "one_of_its_routes": "Rh(EtCp)(chd)(g) → Rh(s) + C6H6(g) + CCHCHC(C)CHC* + 4 H2(g)", "steps": [{"step": "Rh(EtCp)(chd)(g) → Rh(EtCp)(chd)*", "values": "as above"}, {"step": "Rh(EtCp)(chd)* → Rh(cyclo[C(CHCH3)CHCHCHCH])(chd)* + H*", "values": "as above"}, {"step": "Rh(cyclo[C(CHCH3)CHCHCHCH])(chd)* → Rh(chd)* + cyclo[C(CHCH3)CHCHCHCH]*", "values": "as above"}, {"step": "Rh(chd)* → Rh(cyclo[CH2CHCHCHCHCH])* + H*", "values": "as above"}, {"step": "Rh(cyclo[CH2CHCHCHCHCH])* → Rh* + cyclo[CH2CHCHCHCHCH]*", "values": "as above"}, {"step": "cyclo[C(CHCH3)CHCHCHCH]* → cyclo[C(CHCH2)CHCHCHCH]* + H*", "values": "as above"}, {"step": "cyclo[C(CHCH2)CHCHCHCH]* → cyclo[C(CHCH)CHCHCHCH]* + H*", "values": "as above"}, {"step": "cyclo[C(CHCH)CHCHCHCH]* → cyclo[C(CHC)CHCHCHCH]* + H*", "values": "as above"}, {"step": "cyclo[C(CHC)CHCHCHCH]* → CHCHCHC(CH)CHC*", "rev-vdW-DF2": [0.55, 1.17, 0.9, 3.0, 4.5], "r²SCAN+rVV10": [0.51, 1.19, 0.7, 2.8, 4.3], "optB88-vdW": [0.66, 1.26, -0.1, 2.2, 3.8], "RPBE": [0.67, 1.26, -0.1, 2.2, 3.8], "bonds_at_the_saddle": "C–C 1.99 Å", "log10_prefactor": 13.3}, {"step": "CHCHCHC(CH)CHC* → CCHCHC(CH)CHC* + H*", "rev-vdW-DF2": [-0.14, 0.44, 9.7, 10.4, 10.8], "r²SCAN+rVV10": [-0.21, 0.41, 10.0, 10.6, 11.0], "optB88-vdW": [-0.07, 0.51, 9.0, 9.8, 10.3], "RPBE": [-0.1, 0.49, 9.2, 9.9, 10.5], "bonds_at_the_saddle": "C–H 1.59 Å", "log10_prefactor": 14.2}, {"step": "cyclo[CH2CHCHCHCHCH]* → C6H6* + H*", "values": "as above"}, {"step": "CCHCHC(CH)CHC* → CCHCHC(C)CHC* + H*", "rev-vdW-DF2": [-0.15, 0.42, 10.3, 10.9, 11.3], "r²SCAN+rVV10": [-0.17, 0.44, 10.0, 10.7, 11.1], "optB88-vdW": [-0.15, 0.42, 10.2, 10.8, 11.3], "RPBE": [-0.29, 0.3, 11.5, 11.9, 12.2], "bonds_at_the_saddle": "C–H 1.59 Å", "log10_prefactor": 14.6}, {"step": "C6H6* → C6H6(g)", "rev-vdW-DF2": [2.39, 2.39, -7.8, -3.4, -0.4], "r²SCAN+rVV10": [2.81, 2.81, -12.3, -7.1, -3.5], "optB88-vdW": [2.21, 2.21, -5.9, -1.8, 1.0], "RPBE": [11.1, 12.2, 13.0], "log10_prefactor": 17.6}, {"step": "2 H* → H2*, with no saddle by assumption", "times": "4", "values": "as above"}, {"step": "H2* → H2(g)", "times": "4", "values": "as above"}, {"step": "Rh* → Rh(s)", "values": "as above"}]}, "by_thermodynamics": {"about": "Each reactant's most favourable overall reaction by itself or with the film, whatever its rate, among the calculated solids and this network's gases, by rev-vdW-DF2's free energy at 300 °C.", "Rh(EtCp)(chd)": {"reaction": "Rh(EtCp)(chd)(g) → Rh(s) + 35/4 C(s) + 17/4 CH4(g)", "electronic energy, and free energy at 200, 300 and 400 °C with each gas at 1 bar, in eV": {"rev-vdW-DF2": [-5.1, -7.24, -7.64, -8.02], "r²SCAN+rVV10": [-5.25, -7.4, -7.79, -8.17], "optB88-vdW": [-5.29, -7.44, -7.83, -8.21], "RPBE": [-4.25, -6.39, -6.79, -7.17]}, "agreement": "The functionals agree on the sign at 300 °C, where they differ by up to 1.04 eV, or 14% of its mean size."}, "O2": {"reaction": "Rh(s) + O2(g) → RhO2(s)", "electronic energy, and free energy at 200, 300 and 400 °C with each gas at 1 bar, in eV": {"rev-vdW-DF2": [-2.83, -1.84, -1.65, -1.45], "r²SCAN+rVV10": [-3.03, -2.04, -1.85, -1.66], "optB88-vdW": [-3.05, -2.07, -1.87, -1.68], "RPBE": [-1.83, -0.85, -0.65, -0.46]}, "agreement": "The functionals agree on the sign at 300 °C, where they differ by up to 1.22 eV, or 81% of its mean size."}, "CH3OH": {"reaction": "CH3OH(g) → 1/4 CO2(g) + 3/4 CH4(g) + 1/2 H2O(g)", "electronic energy, and free energy at 200, 300 and 400 °C with each gas at 1 bar, in eV": {"rev-vdW-DF2": [-0.68, -0.99, -1.04, -1.09], "r²SCAN+rVV10": [-0.7, -1.01, -1.06, -1.11], "optB88-vdW": [-0.68, -0.99, -1.04, -1.1], "RPBE": [-0.78, -1.09, -1.15, -1.2]}, "agreement": "The functionals agree on the sign at 300 °C, where they differ by up to 0.11 eV, or 10% of its mean size."}}, "decomposition_in_the_gas": {"method": "Single points in Gaussian bases in our DFT code, on PBE0-D3(BJ) structures, for the single steps that a search with the learned potential OrbMol-v2 found likeliest. Saddles have transition-state theory's rates, and bonds that break without one a ceiling, from rejoining at every collision. The rates are for 10 Pa of the vapour in 100 Pa of N2, and are forward ones alone, so less is lost where the products rejoin. Surfaces, chains and routes of several steps aren't counted, and can be far faster. Against 5 measured rates of silanes' and aluminium alkyls' eliminations at high pressure, the rates were off by a mean factor of 18.1 in ωB97M-V, 19.8 in PBE0-D3(BJ) and 86.0 in r²SCAN-D4. As free-energy barriers, in ωB97M-V, 8 differences between them of over 0.2 eV (0.68 on average) were 29% off, and 100% had the right sign. So ωB97M-V missed our pass mark (tenfold, with differences under 50% off and 85% right in sign). No transition metal's rate was checked, nor the slowing at low pressure. These rates aren't in the simulation.", "Rh(EtCp)(chd)": {"fastest_at_400_°C": "Rh(EtCp)(chd) → Rh(EtCp) + chd", "doubts": ["A cyclic diene can pass its hydrogens to the metal and on to another ligand, or lose them as H2, in several steps, which the total lacks.", "Some of these results are doubtful; see the notes after them."], "log10 of a ceiling on the calculated channels' forward rate per second at 200, 300 and 400 °C": {"ωB97M-V": [-13.1, -7.1, -2.9], "PBE0-D3(BJ)": [-15.3, -8.9, -4.4], "r²SCAN-D4": [-17.5, -10.7, -6.0], "ωB97M(2)": [-20.3, -13.0, -7.9], "CCSD(T)": [-18.8, -11.8, -6.9]}, "notes_on_the_results": {"doubts": ["The fastest channel, Rh(EtCp)(chd) → Rh(EtCp) + chd, needs a change of spin, so its real rate may be lower by many powers of ten.", "ωB97M-V's energy of Rh(EtCp)(chd) → Rh(EtCp) + chd is 52 kJ/mol below CCSD(T)'s 373 (both electronic), so the main value is unsure."]}}, "O2": {"fastest_at_400_°C": "O2 → 2 O", "log10 of a ceiling on the calculated channels' forward rate per second at 200, 300 and 400 °C": {"ωB97M-V": [-48.3, -38.7, -32.0], "PBE0-D3(BJ)": [-49.1, -39.4, -32.5], "r²SCAN-D4": [-51.4, -41.2, -34.1], "ωB97M(2)": [-47.9, -38.4, -31.7], "CCSD(T)": [-45.8, -36.6, -30.2]}}, "CH3OH": {"fastest_at_400_°C": "CH3OH → CH3 + OH", "log10 of a ceiling on the calculated channels' forward rate per second at 200, 300 and 400 °C": {"ωB97M-V": [-27.2, -20.1, -15.0], "PBE0-D3(BJ)": [-26.3, -19.3, -14.4], "r²SCAN-D4": [-24.5, -17.9, -13.2], "ωB97M(2)": [-27.5, -20.3, -15.2], "CCSD(T)": [-26.8, -19.7, -14.8]}}}}, "simulated_growth": {"about": "Simulated every 25 °C. Growth is the metal's atoms a nm² in the last cycle, and counts from 0.15. It's unlimited, as in chemical vapour deposition, if it's over 30 or if a dose of the precursor by itself still deposits over a quarter as much after 200 to 1,900 s of it, on the shared steps, which lack any traps or routes that this cycle's add. That deposit may then still be changing, by tenfold or more. What one reactant deposits otherwise is named at about that share, and etching is a net loss of the metal. Such rates assume an endless supply of gas. Self-limited growth needn't be saturated, since the cycle may clear the residues that stop a reactant by itself. A window is where growth is self-limited, the metal's share of the deposit is within 9 at.% of the film's, the precursor doesn't go on depositing with its residues, and no foreign solid is named. One is named only if it's favoured at the end of every dose (in unlimited growth, of the precursor's), among the elements and the incomplete set of compounds, nearly all binary, that were calculated. The face also has to hold over one atom a nm² of each of its foreign elements, even if only in whole ligands, so a solid may be favoured within a window too. Of several, the one that gains most for each of its atoms is named, though another may be more stable. All four functionals put every checked deposition from a halide, a carbonyl or RuO4 too far uphill, by about half of its enthalpy's mean size, so a lack of growth, or etching, may be false even where they agree.", "doubt": "The precursor's carbon has no sink in the model's main runs, so any that stays shuts the face, and limits the growth by assumption. A lack of deposition by the precursor alone, or a window's upper end, is therefore no sign that it's stable. In the other limit, if its carbon can also become graphite with no barrier, which may be too easy, the precursor alone first goes on depositing at 325 °C in rev-vdW-DF2. Only bare C atoms and chains become graphite, so any other fragments can jam the face, and delay that by over 100 K. RhO2 leaves as fast as its vapour pressure in the model allows at 350 to 400 °C in RPBE. That rate is an upper bound, and the pressure can be several powers of ten off, so any etching, onset or end of growth there is unsure. Up to 400 °C the film is etched as RhO2 in only some functionals (375 to 400 °C in RPBE), so that may be their error. At 375 °C that gas's vapour pressure is about 1e-17 Pa in rev-vdW-DF2, 1e-23 Pa in r²SCAN+rVV10, 1e-18 Pa in optB88-vdW and 1e-5 Pa in RPBE. Whether rev-vdW-DF2 has a window rests on which adsorbates are assumed to crowd each other.", "rev-vdW-DF2": {"outcomes": {"50 to 125 °C": "no growth of Rh, with solid C favoured", "150 to 650 °C": "self-limited growth"}, "°C": [100, 150, 200, 250, 300, 350, 400], "Rh in a cycle": [0, 0.52, 1.3, 2.6, 2.3, 1.8, 1.6], "Rh from the precursor alone, with no sink for its carbon": [0, 0, 0, 0, 0, 0, 0], "Rh from the precursor alone, if its residues can form solids, and its carbon graphite, with no barrier": [0, 0, 0, 0.007, 0, 3.3, 6.0], "earlier_cycles_that_did_grow_where_the_last_doesn't,_if_ten_or_more": {"125 °C": 40}, "C left in broken ligands by its first dose": [18, 18, 19, 19, 19, 19, 19], "at_125_°C_where_the_cycles_give_no_growth": {"left_on_each_nm2": {"O*": 14, "CCHC*": 1.7, "CCHCHC(C)CHC*": 1.6, "CHCCH*": 0.43}}}, "r²SCAN+rVV10": {"outcomes": {"50 to 175 °C": "no growth of Rh, with solid C favoured", "200 °C": "self-limited growth, with solid C favoured", "225 to 650 °C": "self-limited growth"}, "°C": [100, 150, 200, 250, 300, 350, 400], "Rh in a cycle": [0, 0, 1.3, 2.8, 2.8, 2.7, 2.1], "Rh from the precursor alone, with no sink for its carbon": [0, 0, 0, 0, 0, 0, 0], "Rh from the precursor alone, if its residues can form solids, and its carbon graphite, with no barrier": [0, 0, 0, 0, 0.017, 3.3, 3.7], "earlier_cycles_that_did_grow_where_the_last_doesn't,_if_ten_or_more": {"175 °C": 12}, "C left in broken ligands by its first dose": [19, 20, 20, 20, 20, 20, 20], "at_175_°C_where_the_cycles_give_no_growth": {"left_on_each_nm2": {"O*": 14, "CHCCH*": 1.7, "CCHC*": 1.5, "CCHCHC(C)CHC*": 1.1}, "most_limiting_step": "Rh(chd)* → Rh(cyclo[CH2CHCHCHCHCH])* + H*, in the dose and purge of CH3OH. Its barrier on the bare face is 0.51 eV. Made ten times faster both ways, it raises the growth a few cycles later from 5.1e-06 to 5.1e-05, the most of 5 tried that pile up no residue. Over the last 20 of 200 more cycles the mean growth is 5.8e-05 with that haste, and 5.9e-06 without."}}, "optB88-vdW": {"outcomes": {"50 to 100 °C": "no growth of Rh, with solid C favoured", "125 °C": "self-limited growth, with solid C favoured", "150 to 650 °C": "self-limited growth"}, "°C": [100, 150, 200, 250, 300, 350, 400], "Rh in a cycle": [0.052, 0.67, 2.0, 2.6, 2.2, 1.7, 1.5], "Rh from the precursor alone, with no sink for its carbon": [0, 0, 0, 0, 0, 0, 0], "Rh from the precursor alone, if its residues can form solids, and its carbon graphite, with no barrier": [0, 0, 0, 0, 0, 3.4, 5.8], "C left in broken ligands by its first dose": [18, 18, 18, 18, 18, 18, 18], "at_100_°C_where_the_cycles_give_no_growth": {"left_on_each_nm2": {"O*": 7.9, "CCHC*": 1.6, "CHCHC*": 1.0, "CCHCHC(C)CHC*": 0.7}, "most_limiting_step": "CCHC* → CHC* + C*, in the dose and purge of O2. Its barrier on the bare face is 1.13 eV. Made ten times faster both ways, it raises the growth a few cycles later from 0.051 to 0.15, the most of 53 tried that pile up no residue. Over the last 20 of 200 more cycles the mean growth is 0.055 with that haste, and about 0 without."}}, "RPBE": {"outcomes": {"50 to 300 °C": "no growth of Rh, with solid RhO2 favoured", "325 to 350 °C": "no growth of Rh", "375 to 650 °C": "etching"}, "°C": [100, 150, 200, 250, 300, 350, 400], "Rh in a cycle": [0, 0, 0, 0, 0, -0.074, -1.5], "Rh from the precursor alone, with no sink for its carbon": [0, 0, 0, 0, 0, 0, 0], "Rh from the precursor alone, if its residues can form solids, and its carbon graphite, with no barrier": [0, 0, 0, 0, 0, 0, 0], "C left in broken ligands by its first dose": [0, 0, 0, 0, 0, 0, 0], "at_350_°C_where_the_cycles_give_no_growth": {"left_on_each_nm2": {"O*": 8.0}}}, "rev-vdW-DF2, if every adsorbate crowds every other": {"50 to 300 °C": "no growth of Rh, with solid C favoured", "325 °C": "self-limited growth, with solid C favoured", "350 °C": "no growth of Rh, with solid RhO2 favoured", "375 to 425 °C": "self-limited growth, with solid C favoured", "450 to 650 °C": "self-limited growth"}}, "one_simulated_cycle": {"about": "Cycle 3 of rev-vdW-DF2's simulation at 275 °C, on each nm². Only the largest amounts are given.", "doses": [{"dose": "Rh(EtCp)(chd)", "gases_given_off_less_taken_up": {"H2(g)": 9.6, "CO(g)": 5.5, "Rh(EtCp)(chd)(g)": -2.5, "C6H6(g)": 2.4, "chd(g)": 0.0062}, "left_after_its_purge": {"CCHCHCHCCHC*": 1.7, "CCHCHC(C)CHC*": 0.91}}, {"dose": "O2", "gases_given_off_less_taken_up": {"O2(g)": -28, "CO2(g)": 19, "H2O(g)": 4.3, "H2(g)": 0.56}, "left_after_its_purge": {"O*": 13}}, {"dose": "CH3OH", "gases_given_off_less_taken_up": {"H2(g)": 68, "CH3OH(g)": -36, "CO(g)": 22, "CO2(g)": 8.3, "H2O(g)": 5.0, "HCHO(g)": 0.022}, "left_after_its_purge": {"CO*": 5.5}}]}, "simulated_window_up_to_400_°C": {"rev-vdW-DF2": "150 to 400 °C", "r²SCAN+rVV10": "225 to 400 °C", "optB88-vdW": "150 to 400 °C", "RPBE": "none", "agreement": "The functionals disagree on whether there is one.", "rev-vdW-DF2, if every adsorbate crowds every other": "none", "rev-vdW-DF2, if the steps whose tops weren't found have no barrier": "150 to 400 °C", "what the precursor's own deposition leaves of each window if its carbon can also become graphite with no barrier": {"rev-vdW-DF2": "150 to 300 °C", "r²SCAN+rVV10": "225 to 325 °C", "optB88-vdW": "150 to 300 °C"}, "caveat": "Within rev-vdW-DF2's window, a long dose of the precursor by itself favours solid C. It might go on decomposing on that solid, which the model can't show, so a real window may end far lower.", "solids_within_a_cycle": "At 275 °C rev-vdW-DF2 favours solid C after Rh(EtCp)(chd), by 0.68 eV an atom; and RhO2 after O2, by 0.39 eV an atom; and C after CH3OH, by 0.21 eV an atom. The model keeps such atoms on top, for another dose to remove, so a real film may be less pure, or that solid.", "self-limited growth, without the window's other conditions": {"rev-vdW-DF2": "150 to 400 °C", "r²SCAN+rVV10": "200 to 400 °C", "optB88-vdW": "125 to 400 °C", "RPBE": "none"}}}